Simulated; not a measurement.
{"formula": "Ni4Rh3Ir4", "space_group": "Immm", "property": "Bader charges", "method": {"name": "r²SCAN, with Bader's analysis of the density", "program": "our DFT code", "known_error": "In our tests on over 100 crystals, our DFT code's and VASP's mean charges of an element differed by 0.01 e in the median, and by about 0.3 e at most, in perchlorates, where our DFT code's match a calculation with all the electrons."}, "notes": ["Sites are numbered by element in the order of the structure's list, and are given only where an element's atoms differ by 0.05 e or more.", "A Bader charge is not an oxidation state: in a salt it's usually smaller, and in an alloy it also counts how the atoms share the space.", "Our own script averages the atoms' charges, and gives any maximum of the density on a bond between two like atoms of a non-metal or metalloid to those atoms.", "Electrons between the atoms, as in an electride, count as an atom's unless the density has a maximum there.", "The values leave out spin–orbit coupling."], "caution": "The crystal's structure or ground state is in some doubt; see the notes after the results.", "structure": {"cell": {"a": 2.682, "b": 3.655, "c": 28.789}, "sites": [["Ni", "4i", 0, 0, 0.1824], ["Ni", "4i", 0, 0, 0.4546], ["Rh", "2a", 0, 0, 0], ["Rh", "4i", 0, 0, 0.3637], ["Ir", "4i", 0, 0, 0.0894], ["Ir", "4i", 0, 0, 0.2734]], "relaxed_in": "r²SCAN", "starting_structure": "a calculated one from the Alexandria database"}, "values": {"mean_charges_e": {"Ni": 0.23, "Rh": -0.05, "Ir": -0.2}, "charges_of_unlike_sites_e": {"Rh1": -0.13, "Rh2": -0.01, "Ir1": -0.23, "Ir2": -0.16}, "mean_basin_volumes_Å3": {"Ni": 10.0, "Rh": 13.7, "Ir": 15.0}}, "ground_state": {"method": "r²SCAN", "program": "our DFT code", "energy_above_hull_meV_per_atom": 35, "magnetic_order": "antiferromagnetic", "kind_of_order_is_decided_in_this_method": false}, "notes_on_the_results": {"notes": ["The remaining notes are on the crystal's structure and ground state.", "The magnetic order is undecided, since the lowest states are too close to rank with confidence. DFT often gives a metal weak moments that the real one lacks, so this one's may not be real."]}, "run_times": {"this_property": ["Our DFT code, r²SCAN single point with Bader charges (22 atoms, 324 k-points, spin-polarised): 4.0 min on 16 vCPUs (AMD EPYC)."]}}